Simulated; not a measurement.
{"step": "Ta(CH3)2Cl2* → Ta(CH3)Cl2* + CH3*", "face": "ε-TaN(10-11)", "about": "Part of a network of reactions for the thermal atomic layer deposition of TaN on itself. The slab was cut from the crystal at rev-vdW-DF2's lattice (a = 5.210, c = 2.913 Å), and is 9.2 Å thick, with its lowest 58% of atoms held and N outermost. In rev-vdW-DF2 it had the lowest surface energy of 12 endings with the film's own formula, of 4 low-index faces that aren't polar, each in its smallest cell. In rev-vdW-DF2's tests of this slab with Cl, CO and an adatom, a finer k-mesh than the energies' moved an energy of adsorption by up to 0.02 eV (0.7%), a wider cell (where the site was the same) by 0.006 eV (0.3%), and more held layers by 0.03 eV (1.1%), where the percentages are of those energies' mean size. Vibrations are taken on a rigid slab, so by the reduced mass the stretch of a bond to one of its N, other than H's, can be a quarter or more too low. The film is taken to be this form of the crystal, though it may grow in another, or be amorphous.", "method": "Plane-wave PAW DFT in our DFT code. rev-vdW-DF2 made the structures and vibrations, from starts that learned potentials proposed, and r²SCAN+rVV10, optB88-vdW and RPBE are single points on those structures. optB88-vdW is close kin to rev-vdW-DF2, so their agreement shows little, and RPBE has no dispersion, so it binds large fragments too weakly. A star marks what is adsorbed. Each fragment is alone in its cell on a clean face, where a film that grows is crowded and rough. Energies are electronic, with no zero-point energy unless they say so. The slab is Ta48N48, with its lowest 56 atoms held, in a cell of 1.12 nm² by 27.5 Å, with a dipole correction. Its k-mesh is 2×2 shifted for structures and 3×3 shifted for energies, which are extrapolated from a Gaussian smearing of 0.2 eV. Each energy had a search for lower electronic states. rev-vdW-DF2's also tested for a magnet, and the other methods have spin only where it found one. Wavenumbers are with the slab held still, so by the reduced mass the stretch of a bond to one of its atoms is too low, by up to about half where that atom is much the lighter. Reactants and products are each at their lowest found, and apart, from runs that aren't among those timed here. Atoms count as bonded within 1.22 times the sum of their covalent radii plus 0.1 Å, and hollows of different stacking aren't told apart.", "search": "The learned potential PET-MAD began 18 scans and 40 guesses with the bonds half made, and refined the lowest, which it also tried at 24 other places. Another learned potential climbed from 32 copies of the lowest tops. DFT tried 4 of the lowest paths, and a lower one may exist. Moves between sites and conformers are taken to be faster than the step. One calculator jumped between all these structures, which is the likely cause of any warning on its trajectory's energy.", "known_errors": ["Against 15 barriers of small molecules on Ru, Rh, Ir and NiAl, derived from measurements (three are those of functionals that match molecular beams, one of them RPBE), the mean absolute error was 0.41 eV (46% of the mean size) in rev-vdW-DF2, 0.50 (55%) in r²SCAN+rVV10, 0.35 (39%) in optB88-vdW and 0.16 (18%) in RPBE. On average rev-vdW-DF2 put the 7 from the gas 0.56 eV (77%) too low, the 5 splittings on the surface 0.29 eV (31%) too low and the 3 recombinations 0.28 eV (22%) too high. In rev-vdW-DF2, 29 differences between them of over 0.2 eV (0.87 on average) were 58% off, and 86% had the right sign. So rev-vdW-DF2 missed our pass mark (0.2 eV and 25%, with differences under 50% off and 85% right in sign). RPBE met it. Trends between faces are barely tested. No measured case had a halogen, a precursor or a large ligand, or was on Mo or a silicide.", "In all 26 whole reactions that were checked against tabulated enthalpies (of metal halides, carbonyls and RuO₄), all four methods put the way from the gaseous precursor to the film too far uphill, by a mean 1.6 to 1.9 eV a molecule (47% to 57% of the mean size). Their spread doesn't show this error, and how it's shared among the steps is unknown.", "A random 162 steps were searched again on PET-MAD alone, about three times as hard and from another seed. In rev-vdW-DF2 its top was over 0.1 eV lower (about 14% of a typical barrier) in 24, and that much higher in 11. Only 10 of the lower ones were converged saddles that lead to the products, and those were at most 0.5 eV lower.", "As a test of the program alone, VASP made r²SCAN+rVV10 single points on the same structures for 1099 steps of smaller fragments without spin. Its barriers differed from our DFT code's by a mean 0.004 eV (0.6% of their mean size), and by at most 0.03."], "outcome": "The top is a saddle that was converged on DFT's forces, with a negative curvature along its mode. DFT relaxations from its two sides gave the structures before and after it. Those could stop at 0.05 eV/Å, so either may be a shelf and no true minimum.", "top_above_the_reactants_eV": {"rev-vdW-DF2": 0.33, "r²SCAN+rVV10": 0.33, "optB88-vdW": 0.25, "RPBE": 0.17, "range": "0.16 eV, 59% of their mean size (0.08 eV without RPBE)"}, "reaction_energy_eV": {"rev-vdW-DF2": -0.59, "r²SCAN+rVV10": -0.65, "optB88-vdW": -0.69, "RPBE": -0.92, "range": "0.33 eV, 46% of their mean size (0.10 eV without RPBE)", "signs": "agree"}, "rates": {"about": "By transition-state theory, at kT/h over the highest in free energy of the top and the two sides, with no tunnelling, diffusion or count of equivalent paths. Where two fragments meet, a constant is per site, and is to be multiplied by both coverages. The adsorbate's atoms vibrate harmonically on a rigid slab, with imaginary modes and those under 50 cm⁻¹ raised to that, which understates the entropy of what is loosely bound.", "°C": [200, 300, 400], "forward": {"rev-vdW-DF2_zero_point_change_to_the_top_eV": -0.08, "rev-vdW-DF2_prefactor_over_the_top_at_300_°C_per_s": "4.0e+13", "log10_rate_constant_per_s": {"rev-vdW-DF2": [10.8, 11.4, 11.8], "r²SCAN+rVV10": [10.8, 11.4, 11.8], "optB88-vdW": [11.7, 12.1, 12.4], "RPBE": [12.5, 12.8, 13.0], "range": [1.7, 1.4, 1.2], "range_without_RPBE": [0.9, 0.7, 0.6]}}, "backward": {"rev-vdW-DF2_zero_point_change_to_the_top_eV": 0.0, "rev-vdW-DF2_prefactor_over_the_top_at_300_°C_per_s": "1.8e+12", "log10_rate_constant_per_s": {"rev-vdW-DF2": [2.4, 4.2, 5.4], "r²SCAN+rVV10": [1.8, 3.7, 5.0], "optB88-vdW": [2.3, 4.0, 5.3], "RPBE": [0.6, 2.7, 4.1], "range": [1.8, 1.5, 1.3], "range_without_RPBE": [0.6, 0.5, 0.4]}}}, "in_rev-vdW-DF2": {"apart": {"Ta(CH3)2Cl2*": "Ta to 2 N and 3 Ta; C to 1 Ta; H to 1 Ta; Cl to 1 Ta; Cl to 2 Ta", "Ta(CH3)Cl2*": "Ta to 1 N and 3 Ta; C to 1 Ta; H to 1 Ta; Cl to 1 Ta", "CH3*": "C to 1 Ta"}, "along_the_path": {"before": {"eV_against_the_top_on_the_structures_mesh": -0.02, "parting_Ta1–C2_Å": 2.67, "bonded": "Ta to 2 N and 3 Ta; C to 1 Ta; Cl to 2 Ta; Cl to 1 Ta"}, "top": {"eV_against_the_top_on_the_structures_mesh": 0.0, "parting_Ta1–C2_Å": 3.09, "bonded": "Ta to 2 N and 4 Ta; C to 1 Ta; Cl to 2 Ta; Cl to 1 Ta"}, "after": {"eV_against_the_top_on_the_structures_mesh": -0.38, "parting_Ta1–C2_Å": 4.35, "bonded": "Ta to 2 N and 4 Ta; C to 1 Ta; Cl to 2 Ta (×2)"}}, "at_the_top": {"bonds_to_the_slab_Å": {"Ta1–N(s)": [2.08, 2.32], "Ta1–Ta(s)": [2.64, 3.27, 3.49, 3.63], "C2–Ta(s)": [2.21], "Cl10–Ta(s)": [2.55, 2.91], "Cl11–Ta(s)": [2.76]}, "own_bonds_Å": {"Ta1–C6": 2.18, "Ta1–Cl10": 2.7, "Ta1–Cl11": 2.44}, "bader_charge_e": -0.51, "bader_charges_e": {"Ta1": 1.79, "C2": -0.5, "C6": -0.47, "Cl10": -0.65, "Cl11": -0.64}, "work_function_eV": {"clean": 4.28, "with_it": 4.43}, "d_band_centre_of_the_bonded_atoms_when_clean_eV": 0.92, "largest_move_of_a_slab_atom_Å": 0.17, "wavenumbers_cm-1": "78i 58 81 95 114 125 131 146 155 178 181 193 231 253 279 407 459 491 513 537 569 1161 1194 1313 1358 1373 1373 2753 2890 2892 2953 2970 2982", "structure_Å": "Ta1 0.00 0.00 1.14; C2 -2.39 1.88 1.72; H3 -1.57 1.42 2.33; H4 -3.29 1.30 1.97; H5 -2.48 2.88 2.18; C6 -0.85 -0.86 2.96; H7 -0.36 -1.82 3.19; H8 -1.93 -1.06 2.86; H9 -0.73 -0.21 3.85; Cl10 2.22 -1.50 1.44; Cl11 1.51 1.79 1.83; Ta(s) -0.90 -0.20 -1.33; Ta(s) 1.05 2.40 -0.82; Ta(s) 1.06 -2.84 -0.86; N(s) 1.16 0.35 -0.83; Ta(s) -2.05 2.35 -0.42; N(s) -0.43 -1.76 0.13; Ta(s) 3.31 -0.23 -0.49"}}, "run_times": ["a search for a fragment's poses with the learned potential PET-MAD (107 atoms): 729 s on 16 vCPUs (Intel Xeon).", "a search for a step's saddles with the learned potential PET-MAD (107 atoms): 1,161 s on 16 vCPUs (AMD EPYC).", "rev-vdW-DF2 search for a saddle and its ends in our DFT code, with the learned potential PET-MAD choosing the steps, 2 runs (107 atoms): 1,693 to 2,235 s each on 16 vCPUs (AMD EPYC, Intel Xeon).", "rev-vdW-DF2 relaxation of a slab in our DFT code (96 atoms): 72 s on 16 vCPUs (AMD EPYC).", "rev-vdW-DF2 single point on a slab in our DFT code, with a search for lower electronic states, 3 runs (96 to 107 atoms): 88 to 1,132 s each on 16 vCPUs (AMD EPYC, Intel Xeon).", "r²SCAN+rVV10 single point on a slab in our DFT code, with a search for lower electronic states, 2 runs (96 to 107 atoms): 280 to 675 s each on 16 vCPUs (AMD EPYC, Intel Xeon).", "optB88-vdW single point on a slab in our DFT code, with a search for lower electronic states, 2 runs (96 to 107 atoms): 127 to 130 s each on 16 vCPUs (AMD EPYC, Intel Xeon).", "RPBE single point on a slab in our DFT code, with a search for lower electronic states, 2 runs (96 to 107 atoms): 87 to 103 s each on 16 vCPUs (AMD EPYC, Intel Xeon).", "searches for saddles and their ends with a learned potential, and not DFT (107 atoms): 23 s on one shared H100.", "rev-vdW-DF2 force constants of an adsorbate by finite differences in our DFT code, 2 runs (107 atoms): 1,445 to 1,506 s each on 16 vCPUs (AMD EPYC, Intel Xeon)."]}